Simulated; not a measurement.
{"formula": "Bi2Sn3Te2S4", "space_group": "R-3m", "property": "band gap under pressure", "method": {"name": "r²SCAN+rVV10, from cells of slightly less and more volume with the shape and atoms relaxed, at 0 K", "program": "dft", "known_error": "In our tests of r²SCAN on nine mostly stiff crystals without moments, the gap's dE/d ln V was on average 1.0 eV from the measured one and its dE/dP 7 meV per GPa, though a soft crystal's error per GPa can be many times that."}, "notes": ["Its molecules, chains or layers are only weakly bound to one another, so the modulus, and any slope per GPa, is rough.", "The remaining notes are on the crystal's structure and ground state.", "Without spin–orbit coupling, the gap in r²SCAN+rVV10 of a compound of Pb, Bi or Po can be far wider than the real one, as it is in PbTe and Bi₂Te₃."], "caution": "Some of these results are doubtful; see the notes after them.", "values": {"gap_slope_with_pressure_meV_per_GPa": null, "gap_slope_with_log_volume_eV": null, "least_direct_gap_slope_with_log_volume_eV": null, "hydrostatic_bulk_modulus_GPa": 37.7}, "structure": {"cell": {"a": 4.175, "c": 60.435}, "sites": [["Bi", "6c", 0, 0, 0.4437], ["Sn", "3a", 0, 0, 0], ["Sn", "6c", 0, 0, 0.2792], ["Te", "6c", 0, 0, 0.193], ["S", "6c", 0, 0, 0.0806], ["S", "6c", 0, 0, 0.3603]], "relaxed_in": "r²SCAN+rVV10", "starting_structure": "a calculated one, made by putting other elements into a structure from the Materials Project or the Crystallography Open Database and relaxing it with the learned potential PET-OMat"}, "ground_state": {"method": "r²SCAN+rVV10", "program": "dft", "energy_above_hull_meV_per_atom": 55, "band_gap_eV": 0.09, "band_gap_with_spin_orbit_eV": 0.0, "magnetic_order": "none"}, "notes_on_the_results": {"notes": ["With 1% less and more volume (steps of 0.01 in ln V), and the shape and atoms relaxed, the pressure changes by +0.40 and −0.35 GPa, which is a bulk modulus of 37.7 GPa. Each 1% of volume changes a by 0.21% and c by 0.58%.", "The r²SCAN+rVV10 gap falls under 0.05 eV, which counts as none, when squeezed, so no slope is given. From the squeezed cell to the stretched one, the conduction bands begin 0.045, 0.093 and 0.137 eV above the top of the valence bands.", "Spin–orbit coupling closes the gap in r²SCAN+rVV10, so these values, which leave it out, may be far off."]}, "run_times": {"this_property": ["r²SCAN+rVV10 relaxation in a fixed cell, 7 runs (11 atoms, 169 k-points): from 7 s (1 step) to 19 s (5 steps) on 16 vCPUs (AMD EPYC), summing to 79 s.", "r²SCAN+rVV10 single point with band energies, 3 runs (11 atoms, 100 k-points, bands at 56 k-points): 9 to 12 s each on 16 vCPUs (AMD EPYC), summing to 31 s.", "Together these used 29 vCPU-minutes."]}}